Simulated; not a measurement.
{"formula": "C7H6O2", "space_group": "P2_1/c", "property": "band gap", "method": {"name": "HSE06, without phonons or spin–orbit coupling, but for the values that name the coupling", "program": "dft", "known_error": ""}, "notes": ["HSE06's band edges were sought on its k-mesh, at points where the ground state's bands lie at or near their edges, and where its own levels pointed to a narrower gap. So a place that symmetry doesn't fix is usually taken from those bands, and is only rough.", "Coordinates of k are in the reciprocal axes of the conventional cell."], "structure": {"cell": {"a": 6.246, "b": 13.681, "c": 6.619, "beta": 103.24}, "sites": [["C", "4e", 0.0017, 0.2234, 0.1074], ["C", "4e", 0.0504, 0.125, 0.1207], ["C", "4e", 0.118, 0.1044, 0.6341], ["C", "4e", 0.1705, 0.2069, 0.6457], ["C", "4e", 0.2711, 0.0956, 0.1734], ["C", "4e", 0.3927, 0.2377, 0.6974], ["C", "4e", 0.4417, 0.1626, 0.2116], ["H", "4e", 0.0583, 0.5852, 0.9049], ["H", "4e", 0.0799, 0.571, 0.4061], ["H", "4e", 0.1673, 0.7487, 0.4321], ["H", "4e", 0.3106, 0.0184, 0.1851], ["H", "4e", 0.3886, 0.6385, 0.2469], ["H", "4e", 0.481, 0.1071, 0.7128], ["O", "4e", 0.2583, 0.0387, 0.6645], ["O", "4e", 0.4442, 0.672, 0.767]], "relaxed_in": "r²SCAN+rVV10", "starting_structure": "a measured one from the Crystallography Open Database"}, "values": {"band_gap_eV": 3.89, "gap_type": "indirect", "valence_top_at": "zone-boundary point k = (0.5, 0, 0)", "conduction_bottom_at": "near k = (0.01, 0, 0.42)", "least_direct_gap_eV": 3.92, "least_direct_gap_at": "near k = (0.24, 0.08, 0.37)", "band_gap_with_spin_orbit_eV": 3.89}, "ground_state": {"method": "r²SCAN+rVV10", "program": "dft", "energy_above_hull_meV_per_atom": 215, "band_gap_eV": 3.06, "magnetic_order": "none"}, "notes_on_the_results": {"notes": ["Spin–orbit coupling doesn't change the gap in r²SCAN on this structure, and so is taken not to change HSE06's.", "The remaining notes are on the crystal's structure and ground state.", "Its volume ends 8% smaller than in the measured structure from which it began. The calculation leaves out thermal and zero-point expansion."]}, "run_times": {"this_property": ["HSE06 single point with band energies (60 atoms, 12 k-points, bands at 9 k-points): 48 s on 16 vCPUs (Intel Xeon).", "r²SCAN single point, 2 runs (60 atoms): 6 s (18 k-points) and 17 s (72 k-points) on 16 vCPUs (Intel Xeon).", "r²SCAN single point with band energies, 3 runs (60 atoms, 18 k-points): from 12 s (bands at 25 k-points) to 23 s (bands at 46 k-points) on 16 vCPUs (Intel Xeon), summing to 56 s.", "r²SCAN+SOC single point with band energies (60 atoms, 18 k-points, with a search for the band edges over many further k-points): 21 s on 16 vCPUs (AMD EPYC).", "Together these used 39 vCPU-minutes.", "Of these, the runs added for a study of the band edges with spin–orbit coupling (methods run: r²SCAN, r²SCAN+SOC) used 27 vCPU-minutes.", "A calculation may also rest on runs that weren't added for it."]}}